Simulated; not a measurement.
{"formula": "Y6GeTe2Se3", "space_group": "C2/m", "property": "electric field gradients and quadrupole couplings", "method": {"name": "r²SCAN+rVV10", "program": "dft", "known_error": "In our tests on 74 crystals, 83 quadrupole couplings of various elements lay typically 10% from the measured ones, and within 25% four times in five, though small ones can be far off."}, "notes": ["The gradients are for atoms at rest. Vzz is the tensor's principal value of largest size. A coupling is the size of eQVzz/h, for the isotope's tabulated quadrupole moment Q (Stone, IAEA, INDC(NDS)-0833, 2021). A site's number counts its element's sites in the structure's order.", "Spin–orbit coupling is left out, which can move the gradients at and beside Te. In our tests it moved some heavy elements' by next to nothing, and Bi's in Bi₂Se₃ by over half."], "caution": "Some of these results are doubtful; see the notes after them.", "values": {"sites": {"Y1": {"Vzz_1e21_V_per_m2": -3.17, "asymmetry": 0.19}, "Y2": {"Vzz_1e21_V_per_m2": -3.16, "asymmetry": 0.09}, "Ge": {"Vzz_1e21_V_per_m2": -0.77, "asymmetry": 0.03, "Vzz_axis": "at 45° to its shortest bond (to Y)", "isotope": "73Ge", "quadrupole_coupling_size_MHz": 3.67, "highest_NQR_line_MHz": 0.612}, "Te": {"Vzz_1e21_V_per_m2": 1.95, "asymmetry": 0.11}, "Se1": {"Vzz_1e21_V_per_m2": 5.93, "asymmetry": 0.26}, "Se2": {"Vzz_1e21_V_per_m2": -3.77, "asymmetry": 0.54}}}, "structure": {"cell": {"a": 7.275, "b": 12.574, "c": 7.18, "beta": 109.62}, "sites": [["Y", "4i", 0.2179, 0, 0.7358], ["Y", "8j", 0.2389, 0.1536, 0.2588], ["Ge", "2a", 0, 0, 0], ["Te", "4g", 0, 0.335, 0], ["Se", "2d", 0, 0.5, 0.5], ["Se", "4h", 0, 0.176, 0.5]], "relaxed_in": "r²SCAN+rVV10", "starting_structure": "a calculated one from the Alexandria database"}, "ground_state": {"method": "r²SCAN+rVV10", "program": "dft", "energy_above_hull_meV_per_atom": 28, "magnetic_order": "none"}, "notes_on_the_results": {"notes": ["At Ge, a coarser mesh of k-points changes the gradient by 17%.", "By Löwdin's projections, Ge's p orbital along the axis of Vzz holds 1.14 electrons, and the two across it 1.14 each on average. These counts move charge from anions to cations, so they compare only between sites with like neighbours, and to about 0.03 electron. In our tests an imbalance of under 0.2 electron followed the gradient poorly.", "At Y1, Y2, Te, Se1 and Se2, a coarser mesh of k-points may change the gradient by up to a quarter, or by 0.04 × 10²¹ V/m² where it is small."]}, "run_times": {"this_property": ["r²SCAN+rVV10 single point with electric field gradients, 2 runs (12 atoms): 20 s (288 k-points) and 37 s (600 k-points) on 16 vCPUs (AMD EPYC).", "r²SCAN+rVV10 single point (12 atoms, 288 k-points): 30 s on 16 vCPUs (AMD EPYC).", "Together these used 23 vCPU-minutes."]}}